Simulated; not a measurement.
{"formula": "SbS8Cl3", "space_group": "P-1", "property": "spin–orbit splittings at the band edges", "method": {"name": "r²SCAN with spin–orbit coupling", "program": "dft", "known_error": "In our tests on 11 semiconductors with no atom heavier than tellurium, r²SCAN's split-off energies were typically 5% under the measured ones (in Carrier and Wei, arXiv:cond-mat/0403409), while its gaps are usually too narrow, and its spin splittings have had only one test against measurement (Sakano et al., arXiv:1205.3005)."}, "notes": ["The bands, and so the gap, were made self-consistent with spin–orbit coupling, with no atom moved.", "The crystal has an inversion, which with time reversal keeps every level twofold, so no band's spins are split.", "Coordinates of k are in the reciprocal axes of the conventional cell.", "The remaining notes are on the crystal's structure and ground state.", "In a crystal of molecules, the gap in r²SCAN+rVV10 was typically 35 to 45% narrower than by G₀W₀ in our tests."], "structure": {"cell": {"a": 8.052, "b": 8.544, "c": 10.568, "alpha": 93.63, "beta": 107.73, "gamma": 111.98}, "sites": [["Sb", "2i", 0.1892, 0.4234, 0.1551], ["S", "2i", 0.0641, 0.2632, 0.5079], ["S", "2i", 0.1186, 0.1788, 0.861], ["S", "2i", 0.1625, 0.9903, 0.1813], ["S", "2i", 0.1612, 0.7365, 0.6489], ["S", "2i", 0.2898, 0.2997, 0.4425], ["S", "2i", 0.2958, 0.0669, 0.3877], ["S", "2i", 0.2894, 0.0461, 0.9099], ["S", "2i", 0.3483, 0.9877, 0.7419], ["Cl", "2i", 0.2293, 0.6153, 0.9961], ["Cl", "2i", 0.2434, 0.6505, 0.3278], ["Cl", "2i", 0.4871, 0.5416, 0.7901]], "relaxed_in": "r²SCAN+rVV10", "starting_structure": "a calculated one from the Materials Project"}, "values": {"r²SCAN_gap_without_the_coupling_eV": 2.75, "r²SCAN_gap_with_the_coupling_eV": 2.74, "valence_top_at": "near k = (0.15, −0.33, 0.1)", "conduction_bottom_at": "near k = (0.44, −0.04, 0.02)", "valence_spin_splitting_meV": 0, "valence_spin_splitting_coefficient_α_eV_Å": 0, "conduction_spin_splitting_meV": 0, "conduction_spin_splitting_coefficient_α_eV_Å": 0}, "ground_state": {"method": "r²SCAN+rVV10", "program": "dft", "energy_above_hull_meV_per_atom": 0, "magnetic_order": "none"}, "notes_on_the_results": {"notes": ["Without the coupling, neither edge is a threefold level that lies clear of the other bands, so no split-off energy is given."]}, "run_times": {"this_property": ["r²SCAN single point (24 atoms, 18 k-points): 26 s on 4 vCPUs (Intel Xeon).", "r²SCAN single point (24 atoms, 60 k-points): 11 s on 16 vCPUs (AMD EPYC).", "r²SCAN single point with band energies, 3 runs (24 atoms, 18 k-points): from 11 s (bands at 30 k-points) to 27 s (bands at 66 k-points) on 16 vCPUs, summing to 61 s.", "r²SCAN+SOC single point with band energies (24 atoms, 18 k-points, with a search for the band edges over many further k-points): 24 s on 16 vCPUs (AMD EPYC).", "Together these used 27 vCPU-minutes."]}}